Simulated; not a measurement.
{"formula": "BaB4O7", "space_group": "Pmn2_1", "property": "band gap under pressure", "method": {"name": "r²SCAN, from cells of slightly less and more volume with the shape and atoms relaxed, at 0 K", "program": "dft", "known_error": "In our tests of r²SCAN on nine mostly stiff crystals without moments, the gap's dE/d ln V was on average 1.0 eV from the measured one and its dE/dP 7 meV per GPa, though a soft crystal's error per GPa can be many times that."}, "notes": ["The remaining notes are on the crystal's structure and ground state.", "The gap in r²SCAN is typically 20 to 30% too narrow, by our tests."], "structure": {"cell": {"a": 10.951, "b": 4.52, "c": 4.301}, "sites": [["Ba", "2a", 0, 0.2199, 0], ["B", "4b", 0.1232, 0.6752, 0.4689], ["B", "4b", 0.2481, 0.8219, -0.0026], ["O", "2a", 0, 0.7529, 0.5701], ["O", "4b", 0.1377, 0.7347, 0.1404], ["O", "4b", 0.1482, 0.3656, 0.5344], ["O", "4b", 0.2174, 0.8766, 0.6441]], "relaxed_in": "r²SCAN", "starting_structure": "a calculated one from the Alexandria database"}, "values": {"gap_slope_with_pressure_meV_per_GPa": 34.4, "gap_slope_with_log_volume_eV": -5.82, "least_direct_gap_slope_with_log_volume_eV": -6.66, "hydrostatic_bulk_modulus_GPa": 169}, "ground_state": {"method": "r²SCAN", "program": "dft", "energy_above_hull_meV_per_atom": 0, "band_gap_eV": 7.54, "magnetic_order": "none"}, "notes_on_the_results": {"notes": ["With 2% less and more volume (steps of 0.02 in ln V), and the shape and atoms relaxed, the pressure changes by +3.52 and −3.25 GPa, which is a bulk modulus of 169 GPa. Each 1% of volume changes a by 0.34%, b by 0.31% and c by 0.35%.", "The r²SCAN gap changes by +116 meV when squeezed and by −117 meV when stretched, so dE/d ln V is −5.82 eV and dE/dP is 34.4 meV per GPa.", "The least direct gap changes by +131 meV when squeezed and by −135 meV when stretched, so its dE/d ln V is −6.66 eV and its dE/dP is 39.3 meV per GPa."]}, "run_times": {"this_property": ["r²SCAN relaxation in a fixed cell, 6 runs (24 atoms, 192 k-points): from 17 s (4 steps) to 32 s (5 steps) on 16 vCPUs, summing to 2.2 min.", "r²SCAN single point with band energies, 3 runs (24 atoms, 48 k-points): from 7 s to 10 s (both of those: bands at 39 k-points) on 16 vCPUs (AMD EPYC), summing to 26 s.", "Together these used 43 vCPU-minutes."]}}